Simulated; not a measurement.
{"material": "amorphous SiO₂/largely crystalline HfO₂ with an oxide layer of 75% Zr and 25% Pb", "family": "dipole layers between amorphous silica and largely crystalline hafnia", "design": {"dopant": "Zr", "codopant": "Pb", "share": 25}, "added_cations_1e14_per_cm2": {"Pb": 1.81, "Zr": 5.44}, "method": "Learned potentials made this structure. NEP89 quenched the two films, and PET-MAD relaxed them, and then, with every mass set to 25 u, melted the middle of the stack at 5000 K, held it at 3200 K for 4.5 ps, cooled it to 1400 K in 9 ps and then to 100 K, and relaxed it. r²SCAN at 500 eV (PAW, Γ point, dipole correction) then relaxed it for up to 12 steps, towards 0.12 eV/Å. Atoms tagged 0 stayed where the potentials put them, and those tagged 2 moved as one body. The undoped stacks' and crystalline oxides' values were calculated beforehand in the DFT code, with the same PAW files. A threshold shift is the vacuum step of a blank, which is the same stack with a layer of HfO₂, less this stack's.", "check_against_measurements": "This method missed its check: for six elements, differences between mean shifts were 0.32 V off, where 0.25 was allowed and predicting no change gives 0.44. That supports a large change's direction, and not its size. The other quantities are unchecked. No measured shift was compared for Pb. No measured shift was compared for Zr.", "limits": "There is no silicon channel, gate metal or fixed charge, and the layer was put at the interface by hand. The potentials have no explicit long-range electrostatics. PET-MAD's energies favour large dipoles more than r²SCAN's do, so it probably exaggerates differences between layers. The slab's free faces can set its gap. The melt's height is fixed by an assumed volume for each oxide, which the added thickness mostly repeats.", "note": "This is one small glass. Its step scatters from glass to glass by 0.6 to 1.2 V, depending on the layer, so only the mean of many is a prediction. A state's shares are as the DFT code divides it among the atoms, and another division would give other shares.", "zero_of_the_shifts": "The blank only adds HfO₂ to HfO₂, which should shift nothing, yet its vacuum step lies 0.26 ± 0.05 V from that of the stack with no layer, for an unknown cause. So the zero of these shifts is unsure by about that much, and those from the blank were mostly more negative than the measured ones. This layer's mean shift is negative from the blank and positive from the stack with no layer, so the calculation doesn't show which way it moves a threshold.", "threshold_shift_of_all_cells_V": {"mean": -0.246, "standard_error": 0.059, "cells": 128, "mean_from_the_stack_with_no_layer": 0.019}, "r2SCAN": {"vacuum_step_hafnia_less_silica_eV": -0.963, "slab_gap_eV": 4.176, "highest_filled_state_shares": {"Si": 0.0, "O": 0.93, "Hf": 0.03, "Zr": 0.01, "Pb": 0.02}, "lowest_empty_state_shares": {"Si": 0.01, "O": 0.36, "Hf": 0.08, "Zr": 0.54, "Pb": 0.01}, "threshold_shift_V": -1.059, "largest_force_left_eV_per_angstrom": 0.075, "dopants": {"Pb": {"effective_coordination_number": 4.84, "oxygen_bond_angstrom": 2.495, "share_of_its_oxygens_on_Si": 0.17, "share_of_its_oxygens_on_Hf": 0.83}, "Zr": {"effective_coordination_number": 5.18, "oxygen_bond_angstrom": 2.065, "share_of_its_oxygens_on_Si": 0.25, "share_of_its_oxygens_on_Hf": 0.71}}, "Si_O_Si_bridges": 44, "oxygens_on_one_Si": 8, "O_O_bonds": 0}, "structure_from_the_learned_potentials": {"cell_angstrom": [10.5, 10.5, 29.0], "elements": "Si O O Si O O Si O O O O O O O O O O O Si Si O Si O O O O Si Si O O Si O O Si Si O Si O Si Si O O O O Si Si O O O O O O O Si Si O O O Si Si Si O O Si O O O Si O O O Si O Hf Hf O Hf O O O Hf O O Hf O O O O O O Hf Hf Hf O O O O Hf O Hf Hf O O Hf Hf O O Hf O Hf Hf O Hf O Hf O Hf O O O O O Hf O O Hf O O O Hf O O O O O O O O O O O Hf O Hf Zr O O O Zr O O O Zr Zr Pb O O Zr Pb O Zr O O O O O", "tags": "1101100101110010011011110110010001000101000001111001001000110110100010101112221221122122211212112222111212211222211211112211221211212112212211121111111111111111111111", "positions_angstrom": [[5.306, 9.59, 11.053], [3.06, 6.494, 9.846], [6.627, 9.704, 5.347], [8.968, 1.141, 13.594], [5.913, 0.204, 14.743], [6.718, 4.893, 7.541], [4.509, 2.993, 8.254], [5.871, 2.949, 9.128], [7.6, 8.615, 7.639], [9.897, 2.427, 10.248], [6.647, 6.145, 12.122], [6.594, 9.473, 10.085], [5.556, 5.339, 5.204], [1.045, 4.351, 5.865], [5.414, 0.399, 12.025], [8.348, 3.036, 8.204], [1.243, 9.675, 5.478], [7.596, 4.624, 10.153], [1.528, 6.363, 10.448], [0.204, 8.68, 6.254], [5.211, 8.318, 12.088], [6.001, 1.11, 13.372], [1.912, 1.959, 13.502], [0.713, 7.684, 10.009], [4.457, 6.346, 7.323], [7.518, 1.654, 13.064], [5.626, 7.015, 13.045], [7.862, 9.688, 6.424], [9.864, 2.401, 6.167], [1.647, 2.344, 10.798], [4.021, 10.445, 8.364], [7.293, 3.114, 5.756], [2.915, 6.08, 5.231], [0.71, 3.324, 9.786], [3.371, 5.82, 8.386], [4.822, 3.277, 6.675], [7.117, 3.914, 8.785], [5.041, 2.317, 13.89], [1.555, 5.878, 6.12], [7.807, 5.998, 10.998], [3.652, 4.265, 8.804], [3.831, 10.454, 5.243], [1.917, 5.953, 7.701], [3.85, 1.557, 8.453], [6.113, 4.17, 6.202], [0.319, 1.278, 11.013], [7.621, 7.098, 9.822], [1.419, 6.331, 12.053], [3.187, 0.566, 15.995], [1.891, 1.73, 6.096], [5.171, 9.845, 7.382], [4.134, 9.847, 9.897], [8.015, 0.734, 6.912], [0.844, 2.901, 6.601], [10.452, 6.517, 12.791], [9.223, 9.119, 5.746], [2.683, 10.059, 7.528], [0.941, 3.118, 8.214], [0.142, 9.086, 9.461], [7.689, 8.608, 9.28], [2.395, 0.167, 6.041], [4.304, 6.172, 13.512], [10.31, 8.069, 13.22], [8.362, 2.306, 6.733], [0.746, 10.427, 10.188], [4.749, 7.971, 5.324], [0.517, 7.113, 5.863], [4.431, 6.442, 5.709], [9.075, 9.257, 9.766], [0.293, 8.938, 7.861], [0.87, 4.902, 10.051], [5.069, 9.499, 5.783], [3.497, 9.317, 18.431], [9.134, 5.611, 19.117], [2.47, 3.949, 17.335], [3.683, 9.163, 21.977], [4.801, 7.414, 22.266], [6.166, 0.412, 23.738], [0.656, 5.586, 18.194], [3.682, 5.668, 21.977], [4.798, 0.413, 22.263], [8.355, 7.329, 18.245], [10.048, 0.36, 20.102], [7.464, 9.157, 23.366], [3.683, 2.165, 21.975], [9.983, 7.315, 20.113], [8.934, 5.66, 21.977], [6.21, 2.157, 21.779], [8.608, 0.407, 23.788], [8.849, 5.058, 16.934], [9.307, 9.079, 18.915], [2.216, 9.162, 23.37], [1.82, 5.676, 19.833], [3.359, 3.915, 23.79], [1.602, 2.088, 17.726], [4.872, 3.817, 20.196], [8.608, 3.906, 23.787], [4.798, 3.916, 22.263], [8.613, 7.409, 23.794], [7.461, 2.157, 23.364], [3.774, 2.162, 19.613], [4.96, 0.522, 20.111], [0.574, 3.736, 16.153], [2.213, 2.164, 23.365], [5.546, 9.356, 18.91], [0.917, 3.914, 23.739], [8.935, 9.157, 21.977], [2.066, 9.311, 19.918], [7.51, 9.972, 19.221], [10.052, 7.409, 22.269], [10.048, 3.909, 22.264], [0.964, 9.152, 21.786], [7.463, 5.658, 23.366], [2.261, 0.843, 19.994], [2.29, 9.328, 16.702], [3.365, 7.416, 23.796], [0.566, 2.114, 19.482], [0.862, 9.215, 18.371], [0.864, 10.355, 15.533], [7.26, 2.06, 16.258], [6.212, 9.155, 21.782], [6.171, 7.409, 23.74], [4.73, 1.759, 16.017], [9.442, 2.235, 18.15], [6.167, 3.912, 23.738], [2.213, 5.664, 23.369], [2.502, 7.422, 20.264], [0.96, 2.157, 21.781], [6.251, 7.23, 14.575], [0.268, 5.874, 15.995], [6.211, 5.659, 21.781], [6.381, 8.626, 17.055], [0.961, 5.658, 21.784], [10.097, 3.977, 20.132], [2.189, 3.562, 19.671], [3.359, 0.415, 23.788], [8.932, 2.156, 21.974], [2.414, 5.592, 16.0], [0.922, 7.408, 23.745], [0.917, 0.414, 23.739], [9.047, 7.163, 15.506], [5.417, 5.553, 19.159], [7.313, 4.885, 19.204], [10.049, 0.408, 22.264], [7.233, 10.433, 16.328], [0.042, 5.52, 14.054], [5.355, 7.46, 19.769], [3.418, 5.449, 18.542], [10.028, 8.891, 15.025], [0.969, 7.813, 16.065], [9.021, 9.611, 16.944], [3.648, 8.24, 15.786], [4.17, 6.45, 15.535], [1.451, 1.83, 15.329], [3.286, 3.42, 12.757], [9.703, 2.094, 14.71], [5.615, 0.491, 17.471], [7.325, 6.936, 16.479], [7.395, 1.831, 19.688], [3.194, 3.128, 15.597], [9.005, 3.064, 16.472], [8.582, 10.283, 14.425], [9.241, 6.085, 11.75], [5.624, 5.827, 17.008], [4.277, 2.822, 17.793], [10.029, 0.88, 12.377]]}, "structure_after_r2SCAN": {"cell_angstrom": [10.5, 10.5, 29.0], "elements": "Si O O Si O O Si O O O O O O O O O O O Si Si O Si O O O O Si Si O O Si O O Si Si O Si O Si Si O O O O Si Si O O O O O O O Si Si O O O Si Si Si O O Si O O O Si O O O Si O Hf Hf O Hf O O O Hf O O Hf O O O O O O Hf Hf Hf O O O O Hf O Hf Hf O O Hf Hf O O Hf O Hf Hf O Hf O Hf O Hf O O O O O Hf O O Hf O O O Hf O O O O O O O O O O O Hf O Hf Zr O O O Zr O O O Zr Zr Pb O O Zr Pb O Zr O O O O O", "tags": "1101100101110010011011110110010001000101000001111001001000110110100010101112221221122122211212112222111212211222211211112211221211212112212211121111111111111111111111", "positions_angstrom": [[5.31, 9.653, 10.948], [3.115, 6.512, 9.841], [6.627, 9.704, 5.347], [8.889, 1.275, 13.353], [5.865, 0.415, 14.497], [6.718, 4.893, 7.541], [4.509, 2.993, 8.254], [5.872, 2.948, 9.122], [7.6, 8.615, 7.639], [9.93, 2.529, 10.276], [6.652, 6.147, 12.065], [6.61, 9.592, 9.993], [5.556, 5.339, 5.204], [1.045, 4.351, 5.865], [5.357, 0.501, 11.842], [8.348, 3.036, 8.204], [1.243, 9.675, 5.478], [7.593, 4.63, 10.132], [1.583, 6.408, 10.43], [0.204, 8.68, 6.254], [5.24, 8.373, 11.941], [5.966, 1.292, 13.117], [1.805, 2.076, 13.224], [0.812, 7.745, 9.992], [4.457, 6.346, 7.323], [7.48, 1.81, 12.754], [5.608, 7.077, 12.884], [7.862, 9.688, 6.424], [9.864, 2.401, 6.167], [1.711, 2.352, 10.672], [4.021, 10.445, 8.364], [7.293, 3.114, 5.756], [2.915, 6.08, 5.231], [0.75, 3.378, 9.771], [3.371, 5.82, 8.386], [4.822, 3.277, 6.675], [7.117, 3.914, 8.785], [5.03, 2.529, 13.599], [1.555, 5.878, 6.12], [7.771, 6.034, 10.907], [3.652, 4.265, 8.804], [3.831, 10.454, 5.243], [1.917, 5.953, 7.701], [3.85, 1.557, 8.453], [6.113, 4.17, 6.202], [0.369, 1.331, 10.949], [7.471, 7.128, 9.763], [1.418, 6.372, 12.026], [3.096, 0.752, 15.621], [1.891, 1.73, 6.096], [5.171, 9.845, 7.382], [4.093, 9.803, 9.853], [8.015, 0.734, 6.912], [0.844, 2.901, 6.601], [10.388, 6.596, 12.616], [9.223, 9.119, 5.746], [2.683, 10.059, 7.528], [0.941, 3.118, 8.214], [0.153, 9.104, 9.454], [7.676, 8.634, 9.265], [2.395, 0.167, 6.041], [4.272, 6.254, 13.322], [10.238, 8.164, 12.956], [8.362, 2.306, 6.733], [0.741, 10.481, 10.099], [4.749, 7.971, 5.324], [0.517, 7.113, 5.863], [4.431, 6.442, 5.709], [9.088, 9.181, 9.79], [0.293, 8.938, 7.861], [0.926, 4.952, 10.017], [5.069, 9.499, 5.783], [3.417, 9.523, 18.074], [9.022, 5.817, 18.808], [2.388, 4.145, 16.972], [3.544, 9.377, 21.548], [4.662, 7.628, 21.837], [6.027, 0.626, 23.31], [0.552, 5.845, 17.87], [3.543, 5.882, 21.549], [4.659, 0.627, 21.834], [8.156, 7.545, 18.033], [9.938, 0.557, 19.698], [7.325, 9.371, 22.938], [3.544, 2.38, 21.547], [9.917, 7.542, 19.735], [8.795, 5.874, 21.549], [6.071, 2.372, 21.351], [8.469, 0.621, 23.36], [8.759, 5.281, 16.676], [9.217, 9.304, 18.582], [2.077, 9.376, 22.942], [1.765, 5.911, 19.455], [3.22, 4.129, 23.361], [1.602, 2.23, 17.386], [4.739, 4.007, 19.781], [8.469, 4.12, 23.359], [4.659, 4.13, 21.835], [8.474, 7.623, 23.366], [7.322, 2.371, 22.936], [3.64, 2.345, 19.191], [4.84, 0.74, 19.714], [0.489, 3.914, 15.9], [2.074, 2.378, 22.937], [5.455, 9.555, 18.587], [0.778, 4.128, 23.311], [8.796, 9.371, 21.548], [1.979, 9.518, 19.544], [7.419, 10.299, 18.701], [9.913, 7.623, 21.84], [9.909, 4.123, 21.836], [0.825, 9.366, 21.358], [7.324, 5.872, 22.938], [2.144, 1.035, 19.644], [2.22, 9.529, 16.35], [3.226, 7.63, 23.368], [0.46, 2.304, 19.094], [0.768, 9.408, 18.009], [0.743, 10.54, 15.24], [7.177, 2.276, 15.983], [6.073, 9.369, 21.354], [6.032, 7.623, 23.311], [4.642, 1.937, 15.677], [9.373, 2.389, 17.744], [6.028, 4.126, 23.309], [2.074, 5.878, 22.941], [2.443, 7.639, 19.91], [0.821, 2.371, 21.353], [6.198, 7.382, 14.379], [0.18, 6.092, 15.741], [6.072, 5.873, 21.353], [6.249, 8.84, 16.752], [0.822, 5.872, 21.355], [9.958, 4.148, 19.719], [2.081, 3.781, 19.26], [3.22, 0.629, 23.36], [8.794, 2.37, 21.545], [2.306, 5.785, 15.672], [0.783, 7.622, 23.316], [0.778, 0.628, 23.31], [8.982, 7.355, 15.257], [5.34, 5.747, 18.837], [7.217, 5.016, 18.871], [9.91, 0.622, 21.836], [7.159, 10.645, 16.122], [-0.15, 5.579, 13.854], [5.226, 7.66, 19.435], [3.348, 5.68, 18.147], [9.938, 9.067, 14.719], [0.911, 8.006, 15.715], [8.94, 9.721, 16.62], [3.574, 8.416, 15.465], [4.091, 6.619, 15.321], [1.331, 1.996, 15.04], [3.194, 3.645, 12.652], [9.617, 2.282, 14.414], [5.471, 0.712, 17.15], [7.256, 7.152, 16.226], [7.202, 2.182, 19.202], [3.102, 3.335, 15.207], [8.903, 3.304, 16.125], [8.46, 10.452, 14.202], [9.248, 6.163, 11.521], [5.586, 6.014, 16.738], [4.206, 3.051, 17.401], [10.006, 0.859, 12.243]]}, "run_times": ["melt and quench of 2 cells with the learned potential PET-MAD, 64 runs (166 atoms): 2,293 to 5,320 s each on 4 vCPUs (AMD EPYC, Intel Xeon).", "r²SCAN relaxation, 128 runs (166 atoms): 128 to 1,080 s each on 16 vCPUs (AMD EPYC, Intel Xeon).", "HSE06 single point, 4 runs (166 atoms): 468 to 737 s each on 16 vCPUs (AMD EPYC, Intel Xeon)."]}